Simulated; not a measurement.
{"film": "amorphous In₂O₃", "defect": "an oxygen vacancy", "method": "Plane-wave PAW DFT in VASP 6.6.1, with the potentials In_d, Ga_d_GW, Zn, O and H, at 450 eV, in a periodic amorphous cell of about 72 metal atoms, made self-consistent at the one k-point (¼, ¼, ¼). Each run begins with a rough one in PBEsol, which in a charged cell gives a BRMIX warning, as it starts from neutral atoms. Every run is a single point at a structure that r²SCAN relaxed in our DFT code, in a cell that a learned potential had quenched. A defect's structure is a minimum from a search about one site. It needn't be the lowest there, nor its charge the stable one. The cell has one defect for about 100 O, and a uniform background cancels any charge. Its O are matched to the perfect film's by the least movement, which also names any vacant site, and a distance from the defect is from the nearest of that site and its H. r²SCAN and LAK are meta-GGAs, and HSE06 is a screened hybrid. A quadrupole coupling, as NMR sees it, is C_Q = eQV_zz/h, where V_zz is the largest principal value in size of the electric field gradient at the nucleus, with the atoms at rest and no spin. η is that tensor's asymmetry, from 0 to 1, and near 1 the sign of C_Q means little. Q is 2.85783 for ²H, −25.58 for ¹⁷O, 772 for ¹¹⁵In, 107 for ⁷¹Ga and 122 for ⁶⁷Zn, in mb (Pyykkö, Mol. Phys. 116, 1328, 2018), the last good to 8%. The cores are frozen, so their polarisation is left out. The atoms described are any H, any hydroxyl's O, the nearest metal to any H on metal and, where electrons are trapped, the nearby metal or pair of metals whose spheres gain most s electrons in r²SCAN. Beside an H, those must also match the metals that hold the electrons in our DFT code. If that leaves no O or no metal, the most changed one is added, which is that within 4 Å whose 1s level the defect moves most, up or down. In, Ga and Zn count as bonded to O within 2.65, 2.35 and 2.5 Å, and to H within 2.45, 2.2 and 2.25, and H to O within 1.3.", "film's_making": "The film is modelled by 7 cubic, periodic and stoichiometric cells of 180 atoms, with no surface and no hydrogen of their own. A learned potential cooled each from a melt, at 30 K/ps from 1,900 to 700 K, at no pressure. Most compositions were cooled more slowly, but those like this one then tend to crystallise. 5 more of this film's cells were dropped for beginning to crystallise. r²SCAN relaxed the cells to zero pressure, though a cube keeps a shear stress of about 1 GPa, and aged them: it put a vacancy (neutral, and +2) or a proton at each O, or a hydride beside each metal atom, relaxed, undid that and relaxed again, and kept any form that was over 0.04 eV lower with no O–O or metal–metal bond. A wider search can still find lower ones. A sputtered or ALD film isn't made so, and its structure may differ.", "known_errors": "Against PySCF's r²SCAN with all electrons in 11 small molecules, the gradients at In, Ga and Zn were on average 10 to 12% too small with the usual potentials, and 2 to 4% with semicore ones, which free the next s and p shells. With either they were about 4% too small at O, and 3% too large at H. In four cells of amorphous InGaZnO₄, semicore potentials raised In's by 10%, Ga's by 9% and Zn's by 4%. No value here is corrected for that. In five defects' cells with the usual potentials, a cutoff of 600 eV or four k-points moved an element's in r²SCAN by under 1% on average. No larger cell was tried, and no second code has repeated a film.", "lab_check": "Against seven measured couplings of Zn, Ga and O in crystalline oxides and hydroxides, r²SCAN's median miss was 20%, which misses our bar of 15%, LAK's 20% and HSE06's 18%. r²SCAN's were 20 to 26% too small at three Ga, 43% at the one Zn, and up to 17% too large at three O. With semicore potentials, which we tried afterwards, its median miss was 18%. We found none at In or H, or in a film.", "series": "Quadrupole couplings: oxygen vacancies in amorphous In₂O₃", "cell": {"name": "cell 6, site 127", "atoms_with_no_defect": "In72 O108", "side_Å": 13.45, "film's_density_g/cm³": 6.77}, "charge": "0", "metals_about_the_vacant_site_in_the_perfect_film": "In3", "atoms_within_4_Å_of_the_defect_or_described_below,_by_their_numbers_in_this_cell,_xyz_in_Å": "the vacant site: 0.00 0.00 0.00; In 8: 0.14 1.65 0.61; In 47: -1.83 -0.46 0.68; In 34: 2.52 -0.36 -0.20; O 139: -0.71 -1.85 1.94; O 172: 2.25 1.56 0.54; O 117: 2.06 0.34 -2.15; O 137: 1.81 -2.37 -0.46; O 83: 0.13 2.81 -1.18; O 164: 2.38 -1.12 1.95; O 133: -1.60 -2.97 -0.41; O 118: -2.70 1.54 1.48; In 35: 0.16 -3.45 0.51; O 178: -3.33 -0.93 -0.78; O 167: -0.02 2.99 2.27; In 70: 1.72 2.34 -2.41; In 51: 0.97 -1.99 3.27", "about_this_form": ["This form is a minimum in r²SCAN, but not in HSE06. Relaxing it in HSE06 in our DFT code led to another structure, with a move of 0.6 Å. All values here, HSE06's included, are at r²SCAN's structure.", "In r²SCAN this form's highest filled level lies 0.3 to 0.7 eV under the conduction edge. "], "nuclei": [{"nucleus": "¹⁷O of atom 172", "is": "the most changed O within 4 Å", "neighbours_(and_how_many_O_each_metal_has)": "In at 2.08 Å (5 O), In at 2.12 Å (3 O), In at 2.15 Å (6 O)", "from_the_defect_Å": 2.79, "in_the_perfect_film": "In at 2.12 Å (6 O), In at 2.14 Å (6 O), In at 2.16 Å (5 O)", "moved_from_there_Å": 0.16, "in_the_perfect_film_in_r²SCAN": {"C_Q_MHz": 4.11, "η": 0.22}, "C_Q_MHz": {"r²SCAN": 4.9, "LAK": 4.56, "HSE06": 5.16}, "η": {"r²SCAN": 0.29, "LAK": 0.28, "HSE06": 0.31}}, {"nucleus": "¹¹⁵In of atom 8", "is": "a metal with a share of the trapped electrons", "neighbours": "O at 2.12, 2.13 and 2.14 Å; nearest metal In at 2.88 Å", "from_the_defect_Å": 1.76, "in_the_perfect_film": "O at 2.05, 2.09, 2.10, 2.16 and 2.32 Å; nearest metal In at 3.17 Å", "moved_from_there_Å": 0.31, "s_electrons_gained_in_r²SCAN": 0.14, "in_the_perfect_film_in_r²SCAN": {"C_Q_MHz": -189, "η": 0.3}, "C_Q_MHz": {"r²SCAN": -207, "LAK": -221, "HSE06": -228}, "η": {"r²SCAN": 0.41, "LAK": 0.37, "HSE06": 0.41}}, {"nucleus": "¹¹⁵In of atom 47", "is": "a metal with a share of the trapped electrons", "neighbours": "O at 2.15, 2.18, 2.19 and 2.32 Å; nearest metal In at 2.88 Å", "from_the_defect_Å": 2.01, "in_the_perfect_film": "O at 2.05, 2.13, 2.16, 2.18, 2.38 and 2.38 Å; nearest metal In at 3.28 Å", "moved_from_there_Å": 0.3, "s_electrons_gained_in_r²SCAN": 0.09, "in_the_perfect_film_in_r²SCAN": {"C_Q_MHz": -252, "η": 0.89}, "C_Q_MHz": {"r²SCAN": 230, "LAK": 233, "HSE06": 243}, "η": {"r²SCAN": 0.91, "LAK": 0.95, "HSE06": 0.93}}], "other_atoms_within_4_Å": {"columns": "the atom (and its neighbours), its distance from the defect in Å, C_Q in MHz in the perfect film in r²SCAN, the same here in r²SCAN, LAK and HSE06, and η here in r²SCAN", "rows": ["In 34 (5 O, was 6 O) 2.55 136 279 275 296 0.72", "O 139 (In4) 2.78 2.13 2.17 1.94 2.31 0.09", "O 117 (In3) 3.00 6.08 5.52 4.99 5.83 0.40", "O 137 (In4) 3.02 1.45 1.45 1.22 1.61 0.49", "O 83 (In3) 3.05 5.03 5.69 5.19 6.01 0.08", "O 164 (In4) 3.28 -2.28 -2.52 -2.40 -2.65 0.24", "O 133 (In3, was In4) 3.40 2.82 3.50 3.27 3.72 0.75", "O 118 (In4) 3.44 -1.93 -2.05 -2.03 -2.17 0.76", "In 35 (6 O) 3.50 182 -189 -189 -200 0.58", "O 178 (In4) 3.54 2.14 2.59 2.34 2.75 0.74", "O 167 (In4) 3.75 3.41 3.72 3.42 3.93 0.17", "In 70 (4 O) 3.77 176 -117 -117 -122 0.93", "In 51 (6 O) 3.94 155 169 167 177 0.81"]}, "run_times": ["r²SCAN ground state, with core levels and field gradients, in VASP, 2 runs (179 to 180 atoms): 550 to 740 s each on 16 vCPUs (AMD EPYC).", "LAK ground state, with core levels and field gradients, in VASP (179 atoms): 919 s on 16 vCPUs (AMD EPYC).", "HSE06 ground state, with core levels and field gradients, in VASP (179 atoms): 1,977 s on 16 vCPUs (Intel Xeon)."]}